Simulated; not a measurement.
{"formula": "BaInAs", "space_group": "P3m1", "property": "spin–orbit splittings at the band edges", "method": {"name": "r²SCAN with spin–orbit coupling", "program": "dft", "known_error": "In our tests on 11 semiconductors with no atom heavier than tellurium, r²SCAN's split-off energies were typically 5% under the measured ones (in Carrier and Wei, arXiv:cond-mat/0403409), while its gaps are usually too narrow, and its spin splittings have had only one test against measurement (Sakano et al., arXiv:1205.3005)."}, "notes": ["The bands, and so the gap, were made self-consistent with spin–orbit coupling, with no atom moved.", "Coordinates of k are in the reciprocal axes of the conventional cell."], "caution": "The crystal's structure or ground state is in some doubt; see the notes after the results.", "values": {"r²SCAN_gap_without_the_coupling_eV": 0.68, "r²SCAN_gap_with_the_coupling_eV": 0.65, "valence_top_at": "near k = (0.04, 0.04, 0.5)", "conduction_bottom_at": "M", "valence_spin_splitting_meV": 66, "conduction_spin_splitting_meV": 0, "conduction_spin_splitting_coefficient_α_eV_Å": 0.23}, "structure": {"cell": {"a": 4.465, "c": 5.633}, "sites": [["Ba", "1a", 0, 0, 0], ["In", "1b", "1/3", "2/3", 0.4386], ["As", "1c", "2/3", "1/3", 0.6499]], "relaxed_in": "r²SCAN+rVV10", "starting_structure": "a calculated one from the Alexandria database"}, "ground_state": {"method": "r²SCAN+rVV10", "program": "dft", "energy_above_hull_meV_per_atom": 113, "magnetic_order": "none"}, "notes_on_the_results": {"notes": ["Without the coupling, neither edge is a threefold level that lies clear of the other bands, so no split-off energy is given.", "Spins at the valence edge: the band's two branches lie 66 meV apart. The edge lies 0.117 Å⁻¹ from A, where time reversal makes them meet, and 128 meV higher than the band there. That is more than the splitting, so the edge has been moved by something else, and no linear coefficient describes it. Close to A the band's branches part by 2αk, with α of 0.42 eV Å across [0 0 1] and next to nothing along it, which doesn't count as the edge's.", "Spins at the conduction edge: the band's two branches lie within 1 meV of each other. Near M they part by 2αk, with a linear coefficient α of 0.23 eV Å along [0 1 0] and next to nothing across it. The spins keep mostly to one axis, roughly along [2 1 −1]. Their component along it makes up 100% of their squared length, with each direction of k weighted by its splitting squared. The points that are equivalent to it, or nearly, have other axes, and over them all the share is 36%. Rashba's pattern makes up 50% of the spins' squared length, with the same weights.", "The remaining notes are on the crystal's structure and ground state.", "The crystal lies 113 meV per atom above another structure of this formula, one from OQMD in space group Pnma.", "At its size, the gap in r²SCAN+rVV10 is typically 20 to 40% too narrow, by our tests, and can be under half the real one."]}, "run_times": {"this_property": ["r²SCAN single point, 2 runs (3 atoms): 4 s (100 k-points) and 8 s (525 k-points) on 4 vCPUs (AMD EPYC).", "r²SCAN single point with band energies, 4 runs (3 atoms, 288 k-points): from 8 s (bands at 22 k-points) to 21 s (bands at 11 k-points) on 4 vCPUs, summing to 62 s.", "r²SCAN+SOC single point with band energies (3 atoms, 144 k-points, with a search for the band edges over many further k-points): 13 s on 4 vCPUs (AMD EPYC).", "Together these used 5.8 vCPU-minutes."]}}